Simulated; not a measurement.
{"formula": "Ba4LaRu3O12", "space_group": "Cm", "property": "electric field gradients and quadrupole couplings", "method": {"name": "r²SCAN", "program": "dft", "known_error": "In our tests on 74 crystals, none a known magnet or with a U, 83 quadrupole couplings lay typically 10% from the measured ones, but small ones can be far off, and in four salts with nearly degenerate d orbitals Fe's Mössbauer splittings were mostly 1.6 to 3 times too large."}, "notes": ["The gradients are for atoms at rest. Vzz is the tensor's principal value of largest size. A coupling is the size of eQVzz/h, for the isotope's tabulated quadrupole moment Q (Stone, IAEA, INDC(NDS)-0833, 2021). A site's number counts its element's sites in the structure's order.", "The gradients are those of the magnetic state, whose order, uneven filling of the orbitals or slight distortion can give a site a gradient or an asymmetry that the structure's symmetry forbids. Where it makes a site's atoms differ, the largest is given. An NQR line leaves out the hyperfine field of that order, which would split it.", "The remaining notes are on the crystal's structure and ground state.", "The crystal's structure is within 0.1 Å of space group C2/m.", "r²SCAN can choose the wrong magnetic order, or give one to a crystal that really has none."], "caution": "The crystal's structure or ground state is in some doubt; see the notes after the results.", "values": {"sites": {"Ba1": {"Vzz_1e21_V_per_m2": 4.78, "asymmetry": 0.56, "isotope": "137Ba", "quadrupole_coupling_size_MHz": 27.3, "highest_NQR_line_MHz": 14.3}, "Ba2": {"Vzz_1e21_V_per_m2": 7.05, "asymmetry": 0.64, "isotope": "137Ba", "quadrupole_coupling_size_MHz": 40.2, "highest_NQR_line_MHz": 21.4}, "Ba3": {"Vzz_1e21_V_per_m2": 6.98, "asymmetry": 0.6, "isotope": "137Ba", "quadrupole_coupling_size_MHz": 39.8, "highest_NQR_line_MHz": 21.1}, "Ba4": {"Vzz_1e21_V_per_m2": 5.01, "asymmetry": 0.54, "isotope": "137Ba", "quadrupole_coupling_size_MHz": 28.6, "highest_NQR_line_MHz": 15.0}, "La": {"Vzz_1e21_V_per_m2": -8.46, "asymmetry": 0.29, "Vzz_axis": "at 53° to its shortest bond (to O)", "isotope": "139La", "quadrupole_coupling_size_MHz": 42.2, "highest_NQR_line_MHz": 8.96}, "Ru1": {"Vzz_1e21_V_per_m2": -7.47, "asymmetry": 0.3, "isotope": "101Ru", "quadrupole_coupling_size_MHz": 83.1, "highest_NQR_line_MHz": 24.5}, "Ru2": {"Vzz_1e21_V_per_m2": 17.0, "asymmetry": 0.08, "isotope": "101Ru", "quadrupole_coupling_size_MHz": 189, "highest_NQR_line_MHz": 56.7}, "Ru3": {"Vzz_1e21_V_per_m2": -5.99, "asymmetry": 0.16, "isotope": "101Ru", "quadrupole_coupling_size_MHz": 66.6, "highest_NQR_line_MHz": 19.9}, "O1": {"Vzz_1e21_V_per_m2": 5.7, "asymmetry": 0.48, "isotope": "17O", "quadrupole_coupling_size_MHz": 3.53, "highest_NQR_line_MHz": 1.02}, "O2": {"Vzz_1e21_V_per_m2": 5.46, "asymmetry": 0.4, "isotope": "17O", "quadrupole_coupling_size_MHz": 3.38, "highest_NQR_line_MHz": 0.984}, "O3": {"Vzz_1e21_V_per_m2": -6.44, "asymmetry": 0.13, "isotope": "17O", "quadrupole_coupling_size_MHz": 3.99, "highest_NQR_line_MHz": 1.19}, "O4": {"Vzz_1e21_V_per_m2": -6.29, "asymmetry": 0.17, "isotope": "17O", "quadrupole_coupling_size_MHz": 3.89, "highest_NQR_line_MHz": 1.16}, "O5": {"Vzz_1e21_V_per_m2": -5.07, "asymmetry": 0.22, "isotope": "17O", "quadrupole_coupling_size_MHz": 3.14, "highest_NQR_line_MHz": 0.932}, "O6": {"Vzz_1e21_V_per_m2": 5.46, "asymmetry": 0.42, "isotope": "17O", "quadrupole_coupling_size_MHz": 3.38, "highest_NQR_line_MHz": 0.981}, "O7": {"Vzz_1e21_V_per_m2": 5.3, "asymmetry": 0.39, "isotope": "17O", "quadrupole_coupling_size_MHz": 3.28, "highest_NQR_line_MHz": 0.957}, "O8": {"Vzz_1e21_V_per_m2": -4.92, "asymmetry": 0.21, "isotope": "17O", "quadrupole_coupling_size_MHz": 3.04, "highest_NQR_line_MHz": 0.905}}}, "structure": {"cell": {"a": 10.336, "b": 5.917, "c": 10.476, "beta": 107.95}, "sites": [["Ba", "2a", 0, 0, 0], ["Ba", "2a", 0.1516, 0, 0.4366], ["Ba", "2a", 0.4089, 0, 0.2294], ["Ba", "2a", 0.5641, 0, 0.6689], ["La", "2a", 0.2819, 0, 0.8345], ["Ru", "2a", 0.6879, 0, 0.0814], ["Ru", "2a", 0.7809, 0, 0.333], ["Ru", "2a", 0.8761, 0, 0.5871], ["O", "2a", 0.0688, 0, 0.6703], ["O", "2a", 0.4951, 0, 0.9989], ["O", "2a", 0.6772, 0, 0.4716], ["O", "2a", 0.8869, 0, 0.1966], ["O", "4b", 0.1625, 0.2635, 0.2163], ["O", "4b", 0.217, 0.2687, 0.9659], ["O", "4b", 0.3473, 0.2685, 0.7018], ["O", "4b", 0.402, 0.2685, 0.4513]], "relaxed_in": "r²SCAN", "starting_structure": "a guess, made by putting other elements into another crystal's structure, and relaxing or resizing it with learned potentials"}, "ground_state": {"method": "r²SCAN", "program": "dft", "energy_above_hull_meV_per_atom": 5, "magnetic_order": "antiferromagnetic", "kind_of_order_is_decided_in_this_method": false}, "notes_on_the_results": {"notes": ["The remaining notes are on the crystal's structure and ground state.", "The crystal's relaxation began in space group R-3m with 20 atoms in the primitive cell, and didn't keep that symmetry.", "The magnetic order is undecided, since the lowest states are too close to rank with confidence.", "The gap depends on the order: in r²SCAN and on the same k-points, another state, with a net moment of 1.0 μB per formula unit, has a gap that is 0.07 eV narrower.", "Without a U, the gap in r²SCAN of a compound with moments on an open d shell can be several times too narrow.", "The ground state leaves out spin–orbit coupling, which is strong on Ru, and can change or remove the moments, and with them the order and any gap."]}, "run_times": {"this_property": ["r²SCAN single point with electric field gradients (40 atoms, 72 k-points, spin-polarised): 2.3 min on 16 vCPUs (AMD EPYC)."]}}